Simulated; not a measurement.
{"formula": "La6SbAs5", "space_group": "C2/m", "property": "relaxed structure and formation energy", "method": {"name": "r²SCAN+rVV10", "program": "dft"}, "notes": ["A learned potential took the relaxation's first steps, and DFT finished it. No distortion of lower symmetry was looked for, except any that an order of spins or orbitals brings, so the crystal may be unstable against one.", "The values with spin–orbit coupling rest on a further run, with no atom moved. All the others leave it out.", "The hull is built from a list of measured and predicted phases of these elements, in the same method. Most of those were relaxed by a learned potential and then loosely by DFT, which in a few left the potential's cell as it was.", "A label such as La1 counts that element's sites, in the structure's order.", "The formation energy is relative to double hcp La, rhombohedral Sb and grey As.", "Our list of phases has no other structure of this formula, so none was compared."], "caution": "Some of these results are doubtful; see the notes after them.", "structure": {"cell": {"a": 7.641, "b": 13.228, "c": 7.636, "beta": 109.47}, "sites": [["La", "4i", 0.2574, 0, 0.745], ["La", "8j", 0.2439, 0.3287, 0.7457], ["Sb", "2a", 0, 0, 0], ["As", "2d", 0, 0.5, 0.5], ["As", "4g", 0, 0.3332, 0], ["As", "4h", 0, 0.1648, 0.5]], "relaxed_in": "r²SCAN+rVV10", "before_relaxation": {"source": "a calculated one from the Alexandria database", "space_group": "C2/m", "cell": {"a": 7.657, "b": 13.258, "c": 7.651, "beta": 109.49}, "sites": [["La", "4i", 0.2575, 0, 0.7448], ["La", "8j", 0.2437, 0.3286, 0.7456], ["Sb", "2a", 0, 0, 0], ["As", "2d", 0, 0.5, 0.5], ["As", "4g", 0, 0.3332, 0], ["As", "4h", 0, 0.1646, 0.5]]}}, "values": {"formation_energy_eV_per_atom": -1.767, "energy_above_hull_meV_per_atom": 14, "cohesive_energy_eV_per_atom": 5.39, "band_gap_eV": 0.0, "states_at_fermi_level_per_eV_per_atom": 0.03, "unenhanced_sommerfeld_coefficient_mJ_per_K2_per_mol_of_atoms": 0.07, "density_g_per_cm3": 6.07, "volume_Å3_per_atom": 30.32, "magnetic_order": "none", "formation_energy_with_spin_orbit_eV_per_atom": -1.771, "band_gap_with_spin_orbit_eV": 0.0, "states_at_fermi_level_with_spin_orbit_per_eV_per_atom": 0.04, "dimensions_of_bonding": 3, "is_polar": false, "nearest_neighbours_Å": {"La–As": 3.04, "La–Sb": 3.19}, "neighbours": {"La1": "5 As (1 at 3.04 and 4 at 3.11 Å) and 1 Sb at 3.20 Å", "La2": "5 As (1 at 3.06, 2 at 3.11 and 2 at 3.13 Å) and 1 Sb at 3.19 Å", "Sb": "6 La (4 at 3.19 and 2 at 3.20 Å) [octahedron]", "As1": "6 La (2 at 3.04 and 4 at 3.13 Å)", "As2": "6 La at 3.11 Å", "As3": "6 La (2 at 3.06, 2 at 3.11 and 2 at 3.13 Å)"}, "lowest_mixture_of_other_formulas": [{"formula": "LaAs", "space_group": "Fm-3m", "share_of_atoms": 0.833, "formation_energy_eV_per_atom": -1.834, "structure_is_from": "the Materials Project"}, {"formula": "LaSb", "space_group": "Fm-3m", "share_of_atoms": 0.167, "formation_energy_eV_per_atom": -1.52, "structure_is_from": "the Materials Project"}], "energy_above_that_mixture_meV_per_atom": 14}, "notes_on_the_results": {"notes": ["The states at the Fermi level are averaged over about 0.1 eV. Its bands overlap so little that this average may be what gives it most of them, so they and the Sommerfeld coefficient are only rough.", "Through its 5 As, each La shares edges with 8 La, and corners with 9 La (La–As–La 93 to 180°). That count leaves out Sb.", "The relaxed crystal is itself among the listed phases, one from Alexandria.", "No lower state came from starting with parallel spins.", "It has no gap, as the valence and conduction bands overlap, by at least 0.05 eV.", "With spin–orbit coupling it has no gap, as the valence and conduction bands overlap by at least 0.17 eV. Without it there is none, as they overlap by at least 0.05 eV. The two overlaps come from different k-points, so a change in them needn't all be the coupling's.", "Its bands, in r²SCAN+rVV10, touch or overlap only slightly, and that functional can close a real gap."], "on_the_method": {"known_error": "On compounds with a large volume per atom in our tests, it missed measured formation enthalpies by 0.06 eV per atom and volumes by 1.7% on average. Its competing phases and elements may have used any of our builds. Put on one zero, their energies agreed within 0.13 meV per atom in nine of ten, but about one magnetic run in fifty ended in another state."}}, "run_times": {"relaxation_and_ground_state": ["The learned potential PET-MAD, first guess at the structure, which DFT may not use (12 atoms): 9 s on 4 vCPUs (Intel Xeon).", "r²SCAN+rVV10 single point (12 atoms, 3×3×3 k-mesh, spin-polarised): 17 s on 4 vCPUs (Intel Xeon).", "r²SCAN+rVV10 single point, 4 runs (12 atoms): from 16 s to 24 s (both of those: 96 k-points, spin-polarised, light settings) on 16 vCPUs (Intel Xeon), summing to 79 s.", "r²SCAN+rVV10 relaxation, 2 runs (12 atoms): 11 s (5×5×5 k-mesh, 3 steps) and 14 s (60 k-points, 4 steps) on 16 vCPUs (Intel Xeon).", "r²SCAN+rVV10 single point with band energies, 2 runs (12 atoms, 5×5×5 k-mesh): 34 s (bands at 21 k-points) and 43 s (bands at 189 k-points) on 16 vCPUs (Intel Xeon).", "r²SCAN+rVV10 single point with density of states (12 atoms, 4×4×4 k-mesh, 8×8×8 k-mesh for the density of states): 19 s on 16 vCPUs (Intel Xeon).", "r²SCAN+rVV10+SOC single point with density of states (12 atoms, 4×4×4 k-mesh, 8×8×8 k-mesh for the density of states): 1.9 min on 16 vCPUs (Intel Xeon).", "r²SCAN+rVV10+SOC single point with band energies (12 atoms, 4×4×4 k-mesh, bands at 11 k-points): 54 s on 16 vCPUs (Intel Xeon).", "Together these used 1.7 vCPU-hours."]}}